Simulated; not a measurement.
{"formula": "HgSO4", "space_group": "Pmn2_1", "property": "relaxed structure and ground state", "method": {"name": "r²SCANh", "program": "dft", "in_general": "The crystal is relaxed with density functional theory in a plane-wave PAW code, using r²SCANh, a hybrid of r²SCAN with a tenth of exact exchange, with spin. DFT starts from a learned potential's guess (PET-MAD or PET-OMat) where that lies near the starting structure, and from the starting structure too where the guess goes far. A few collinear magnetic orders are tried wherever a moment survives, and the relaxation keeps the starting symmetry unless such an order lowers it. All this is at 0 K, for perfectly ordered crystals, without zero-point energy, spin–orbit coupling, a Hubbard U or long-range dispersion forces. Here r²SCAN relaxes each crystal first and searches its magnetic orders. r²SCANh then relaxes it again on a coarser k-mesh, and its energy is corrected to the usual mesh by the change that r²SCAN shows between the two. That leaves an error of about 2 meV per atom in an insulator, and up to 20 in a metal. Where both functionals give a crystal no moments and a gap of over 0.15 eV, and r²SCAN shows that the coarser mesh displaces its structure, that is corrected in the same way."}, "structure": {"cell": {"a": 6.613, "b": 4.783, "c": 4.834}, "sites": [["Hg", "2a", 0, 0.1724, 0], ["S", "2a", 0, 0.6756, 0.4884], ["O", "2a", 0, 0.3729, 0.4329], ["O", "2a", 0, 0.713, 0.7901], ["O", "4b", 0.1774, 0.8123, 0.3574]], "relaxed_in": "r²SCANh", "starting_structure": "a measured one from the Crystallography Open Database", "before_relaxation": {"space_group": "Pmn2_1", "cell": {"a": 6.572, "b": 4.778, "c": 4.812}, "sites": [["Hg", "2a", 0, 0.1724, 0], ["S", "2a", 0, 0.6745, 0.4944], ["O", "2a", 0, 0.3709, 0.432], ["O", "2a", 0, 0.7124, 0.7893], ["O", "4b", 0.1791, 0.8104, 0.3561]]}}, "values": {"volume_Å3_per_atom": 12.74, "density_g_per_cm3": 6.44, "formation_energy_eV_per_atom": -1.15, "band_gap_eV": 2.94, "least_direct_gap_eV": 3.45, "magnetic_order": "none"}, "measured": ["Measured at an unlisted temperature: a = 6.572 Å, b = 4.778 Å and c = 4.812 Å (Zeitschrift für Kristallographie 153, 121, 1980; COD 8103528). The relaxed volume is 1.2% larger. In the measured cell, the relaxed fractional coordinates put every atom within 0.03 Å of its measured place."], "notes_on_the_results": {"notes": ["Relaxed HgSO₄: space group Pmn2_1, 12 atoms in the primitive cell, 12.74 Å³ per atom, 6.44 g/cm³", "Neighbours: Hg has 7 O at 2.24 to 2.78 Å [1 more O at 2.90 Å]. S has 4 O (2 at 1.47 and 2 at 1.49 Å). O1 has 1 S at 1.47 Å and 1 Hg at 2.30 Å (S–O–Hg 125°). O2 has 1 S at 1.47 Å and 2 Hg at 2.42 and 2.78 Å. O3 has 1 S at 1.49 Å and 2 Hg at 2.24 and 2.71 Å.", "Formation energy: −1.150 eV per atom, from bcc Hg (space group Im-3m; r²SCANh puts this form 12 meV per atom lower than α-Hg), orthorhombic S₈ (space group Fddd) and O₂ molecules.", "Magnetism: no moments.", "r²SCAN had relaxed the crystal to 12.85 Å³ per atom.", "Band gap (r²SCANh): 2.94 eV, indirect, from the zone-boundary point k = (0.5, 0, 0.5) to Γ. The least direct gap is 3.45 eV, at Γ. On this structure r²SCAN's gap is 2.05 eV, and its least direct gap is 2.51 eV. Here k is in the reciprocal axes of the conventional cell."]}, "run_times": {"this_calculation": ["r²SCAN single point, 3 runs (12 atoms): from 5 s (32 k-points) to 13 s (240 k-points) on 4 vCPUs (Intel Xeon), summing to 27 s.", "r²SCAN relaxation, 3 runs (12 atoms): from 11 s (72 k-points, 3 steps) to 27 s (240 k-points, 2 steps) on 4 vCPUs, summing to 50 s.", "r²SCANh relaxation (12 atoms, 32 k-points, 9 steps): 36 s on 16 vCPUs (AMD EPYC).", "r²SCAN single point with band energies, 3 runs (12 atoms, 72 k-points): from 7 s (bands at 10 k-points) to 20 s (bands at 103 k-points) on 4 vCPUs (AMD EPYC), summing to 37 s.", "r²SCANh single point with band energies (12 atoms, 64 k-points, bands at 2 k-points): 19 s on 16 vCPUs (AMD EPYC).", "Together these used 22 vCPU-minutes."]}}